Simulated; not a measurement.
{"formula": "Sc2NiAuC", "space_group": "P4/mmm", "property": "Mössbauer parameters", "of": {"nucleus": "197Au"}, "method": {"name": "r²SCAN", "program": "dft", "known_error": "Those of linear gold(I) were 11 to 38% too small, and those of square-planar gold(III) up to 1.9 mm/s off, most of all where the measured one is near zero."}, "notes": ["Spin–orbit coupling is left out, which can move the gradients at and beside Au. In our tests it moved some heavy elements' by next to nothing, and Bi's in Bi₂Se₃ by over half.", "The line was fitted to shifts from −1.47 to +2.45 mm/s, so one outside that range may be further off."], "structure": {"cell": {"a": 4.567, "c": 3.671}, "sites": [["Sc", "2e", 0, 0.5, 0.5], ["Ni", "1a", 0, 0, 0], ["Au", "1c", 0.5, 0.5, 0], ["C", "1b", 0, 0, 0.5]], "relaxed_in": "r²SCAN", "starting_structure": "a calculated one from the Alexandria database"}, "values": {"sites": {"Au": {"isomer_shift_mm_per_s": null, "quadrupole_splitting_mm_per_s": -0.8, "Vzz_1e21_V_per_m2": -7.54, "asymmetry": 0, "Vzz_axis": "along c"}}}, "ground_state": {"method": "r²SCAN", "program": "dft", "energy_above_hull_meV_per_atom": 13, "magnetic_order": "none"}, "notes_on_the_results": {"notes": ["The parameters are for atoms at rest. Velocities are for the γ ray of 77.3 keV. The splitting has the sign of eQVzz, for the ground level's tabulated quadrupole moment Q of +547 mb (Stone, IAEA, INDC(NDS)-0833, 2021).", "At Au the isomer shift comes out as +6.07 mm/s.", "By Löwdin's projections in the DFT code, Au's d orbitals hold 9.63 electrons, and dxy + dx²−y² − (dxz + dyz)/2 − dz² is +0.04, with z along the axis of Vzz. These counts move charge from anions to cations, so they compare only between sites with like neighbours, and to about 0.03 electron. A positive imbalance makes Vzz more positive, but uneven p orbitals, which aren't counted, often outweigh it.", "The isomer shift is against a source in Pt, from the density at the nucleus by a straight line that is fitted to the measured shifts of 12 sites. It misses those by nearly a fifth of their range, so the shift isn't given as a value."]}, "run_times": {"this_property": ["r²SCAN single point with electric field gradients (5 atoms, 4,860 k-points): 44 s on 4 vCPUs (Intel Xeon).", "r²SCAN single point with electric field gradients on a coarser k-mesh as a check (5 atoms, 2,420 k-points): 41 s on 4 vCPUs (Intel Xeon).", "r²SCAN single point (5 atoms, 1,152 k-points): 17 s on 4 vCPUs (AMD EPYC).", "Together these used 6.8 vCPU-minutes."]}}